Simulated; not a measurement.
{"formula": "Hf7ZrO16", "space_group": "P-1", "property": "point defect", "of": {"defect": "interstitial Hf"}, "method": {"name": "HSE06 supercell at one k-point, with the atoms held where r²SCAN left them after a search in PBEsol, and corrected for its size", "program": "VASP 6.6.1, with our DFT code for the band gap and the permittivities, and pydefect 0.10.1 for the correction", "known_error": "This sort of defect wasn't checked systematically, but donors' levels deeper than 0.1 eV were 0.3 eV from measured ones on average, and anion vacancies' 0.5 eV."}, "notes": ["Charges from +4 to 0 were calculated, in a supercell of 96 atoms whose images lie 10.2 Å apart. There, at one mean-value k-point, away from Γ, VASP relaxed eleven defect structures with PBEsol, and then, with r²SCAN, the best at each charge that the defect held. A relaxation stops, often at its first step in the second functional, once it is predicted to gain under 4 meV more in the first or 8 meV in the second, and that gain is counted. One that runs out of steps may have up to 50 meV left. The size correction (after Kumagai and Oba) uses a static permittivity of 15 to 20 by axis.", "Each charge's spin was chosen at a k-point that splits degenerate levels, and in PBEsol unless another came close there, so a higher one may be the true one. Only its likeliest places were calculated, so a lower one may have been missed. Only the nearest neighbours are listed, so longer bonds may be left out.", "The remaining notes are on the crystal's structure and ground state.", "The gap in r²SCAN is typically 20 to 30% too narrow, by our tests."], "caution": "Some of these results are doubtful; see the notes after them.", "values": {"host_band_gap_eV": 5.58, "stable_charges": [4, 3, 2, 1, 0], "further_charges_may_be_stable": true, "transition_levels": [{"charges": "+4/+3", "above_valence_band_eV": 3.31, "below_conduction_band_eV": 2.27}, {"charges": "+3/+2", "above_valence_band_eV": 3.93, "below_conduction_band_eV": 1.66}, {"charges": "+2/+1", "above_valence_band_eV": 4.31, "below_conduction_band_eV": 1.27}, {"charges": "+1/0", "above_valence_band_eV": 4.68, "below_conduction_band_eV": 0.9}]}, "structure": {"cell": {"a": 8.501, "b": 8.502, "c": 9.49, "alpha": 110.88, "beta": 108.04, "gamma": 104.81}, "sites": [["Hf", "2i", 0.1248, 0.1172, 0.284], ["Hf", "2i", 0.1249, 0.6171, 0.784], ["Hf", "2i", 0.1667, 0.4087, 0.0337], ["Hf", "2i", 0.166, 0.9085, 0.5341], ["Hf", "2i", 0.3331, 0.091, 0.9659], ["Hf", "2i", 0.3327, 0.59, 0.4655], ["Hf", "2i", 0.375, 0.3833, 0.7161], ["Zr", "2i", 0.3758, 0.8832, 0.2169], ["O", "2i", 0.0886, 0.1317, 0.887], ["O", "2i", 0.0887, 0.6315, 0.387], ["O", "2i", 0.1094, 0.6458, 0.0139], ["O", "2i", 0.1103, 0.1475, 0.5154], ["O", "2i", 0.1317, 0.345, 0.2349], ["O", "2i", 0.1318, 0.8452, 0.7348], ["O", "2i", 0.2442, 0.9525, 0.3635], ["O", "2i", 0.2447, 0.4518, 0.8629], ["O", "2i", 0.2551, 0.0494, 0.1371], ["O", "2i", 0.2552, 0.5479, 0.637], ["O", "2i", 0.3667, 0.1546, 0.7648], ["O", "2i", 0.3678, 0.6529, 0.2649], ["O", "2i", 0.3896, 0.3528, 0.4847], ["O", "2i", 0.3895, 0.8528, 0.9837], ["O", "2i", 0.4098, 0.8668, 0.612], ["O", "2i", 0.4113, 0.368, 0.1122]], "relaxed_in": "r²SCAN", "starting_structure": "an ordered model of a disordered alloy, made by putting other elements into a structure from the Materials Project or the Crystallography Open Database and relaxing it with the learned potential PET-OMat"}, "ground_state": {"method": "r²SCAN", "program": "our DFT code", "energy_above_hull_meV_per_atom": 0, "magnetic_order": "none"}, "notes_on_the_results": {"notes": ["VASP then ran HSE06 on five of the defect's structures and on the perfect cell, with the atoms held. Those are the states that were stable in r²SCAN or might become so, with any other spin that lay lowest in PBEsol but that neither of the two could hold, and the hybrid hasn't tested any other charge. The valence-band top is the perfect cell's highest level, moved by r²SCAN's step from its k-point to the true top, and the gap of 5.6 eV is HSE06's by our DFT code. These values leave out spin–orbit coupling, which hardly changes the ground state's gap.", "As the Fermi level rises through the gap, the defect's charge goes from +4 to +3, then +2, then +1, then 0. (+4/+3) lies 3.31 eV above the valence-band top and 2.27 eV below the conduction-band bottom. (+3/+2) lies 3.93 eV above the valence-band top and 1.66 eV below the conduction-band bottom. (+2/+1) lies 4.31 eV above the valence-band top and 1.27 eV below the conduction-band bottom. (+1/0) lies 4.68 eV above the valence-band top and 0.90 eV below the conduction-band bottom. No negative state was found to be stable in the gap.", "Counting from the valence-band top, the study from r²SCAN's energies, in the same gap, has (+4/+3) at 3.28 eV; (+3/+2) at 3.85 eV; (+2/+1) at 4.22 eV; (+1/0) at 4.51 eV.", "At a charge of +4, it has 6 O at 1.97 to 2.26 Å. At a charge of +3, with one unpaired electron and 80% of the atoms' spin on two Hf, it has 7 O at 2.02 to 2.41 Å. At a charge of +2, it has 7 O at 2.10 to 2.43 Å and 1 Hf at 2.54 Å. At a charge of +1, with one unpaired electron and 68% of the atoms' spin on two Hf, it has 7 O at 2.10 to 2.45 Å and 1 Hf at 2.56 Å. At a charge of 0, it has 5 O at 2.09 to 2.28 Å.", "Where Hf has a partly filled d or f shell, its levels are less sure, since its structures and spins come from semilocal functionals, and a hybrid too can misplace such a shell. No run was made at a negative charge, since the search stops where PBEsol shows no level of the defect's own for more electrons, so such a state isn't ruled out.", "HSE06 often makes so wide a gap too narrow, by a few tenths of an eV or, in the widest, by over 2 eV, so levels may lie further from one edge or both than is given, and one just inside the true gap may be missed."]}, "run_times": {"this_property": ["Our DFT code, r²SCAN single point (48 atoms, 3×3×3 k-mesh): 46 s on 4 vCPUs (Intel Xeon 6975P-C).", "Our DFT code, HSE06 single point with band energies (48 atoms, 12 k-points, bands at 3 k-points): 4.9 min on 32 vCPUs (AMD EPYC).", "Our DFT code, r²SCAN single point with band energies (48 atoms, 36 k-points, bands at 4 k-points): 65 s on 4 vCPUs (Intel Xeon 6975P-C).", "Our DFT code, r²SCAN DFPT Γ-point phonons, permittivity and Born charges with their ground state (48 atoms, 3×3×3 k-mesh, further k-points of its own for the field's response): 13 s on one H100 GPU.", "pydefect, finite-size charge corrections, 17 runs: 2 to 3 s each on 4 vCPUs, summing to 39 s.", "Its runs, timed or not, include those on the perfect crystal, and the semilocal search for the defect's structures."]}}